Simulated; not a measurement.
{"formula": "NaTlCa2Cl6", "space_group": "R3", "property": "electric field gradients and quadrupole couplings", "method": {"name": "r²SCAN+rVV10", "program": "dft", "known_error": "In our tests on 74 crystals, 83 quadrupole couplings of various elements lay typically 10% from the measured ones, and within 25% four times in five, though small ones can be far off."}, "notes": ["The gradients are for atoms at rest. Vzz is the tensor's principal value of largest size. A coupling is the size of eQVzz/h, for the isotope's tabulated quadrupole moment Q (Stone, IAEA, INDC(NDS)-0833, 2021). A site's number counts its element's sites in the structure's order.", "Spin–orbit coupling is left out, which can move the gradients at and beside Tl. In our tests it moved some heavy elements' by next to nothing, and Bi's in Bi₂Se₃ by over half.", "We haven't compared a gradient at Tl with measurement, so the known error doesn't cover it.", "The remaining notes are on the crystal's structure and ground state.", "Without spin–orbit coupling, the gap in r²SCAN+rVV10 of a halide of Tl or Pb is typically about 10% too narrow.", "With spin–orbit coupling a gap in r²SCAN+rVV10 is usually too narrow, so it needn't be nearer the real one than the gap without."], "caution": "Some of these results are doubtful; see the notes after them.", "values": {"sites": {"Na": {"Vzz_1e21_V_per_m2": 0.2, "asymmetry": 0.0, "isotope": "23Na", "quadrupole_coupling_size_MHz": 0.507, "highest_NQR_line_MHz": 0.254}, "Tl": {"Vzz_1e21_V_per_m2": 8.6, "asymmetry": 0.0}, "Ca1": {"Vzz_1e21_V_per_m2": 0.157, "asymmetry": 0.0, "isotope": "43Ca", "quadrupole_coupling_size_MHz": 0.155, "highest_NQR_line_MHz": 0.033}, "Ca2": {"Vzz_1e21_V_per_m2": 0.28, "asymmetry": 0.0, "isotope": "43Ca", "quadrupole_coupling_size_MHz": 0.275, "highest_NQR_line_MHz": 0.059}, "Cl1": {"Vzz_1e21_V_per_m2": 2.27, "asymmetry": 0.97, "Vzz_axis": "at 21° to its shortest bond (to Ca)", "isotope": "35Cl", "quadrupole_coupling_size_MHz": 4.49, "highest_NQR_line_MHz": 2.57}, "Cl2": {"Vzz_1e21_V_per_m2": 3.13, "asymmetry": 0.61, "Vzz_axis": "at 12° to its shortest bond (to Ca)", "isotope": "35Cl", "quadrupole_coupling_size_MHz": 6.19, "highest_NQR_line_MHz": 3.28}}}, "structure": {"cell": {"a": 7.218, "c": 18.503}, "sites": [["Na", "3a", 0, 0, 0], ["Tl", "3a", 0, 0, 0.475], ["Ca", "3a", 0, 0, 0.2053], ["Ca", "3a", 0, 0, 0.6964], ["Cl", "9b", 0.0379, 0.3442, 0.2775], ["Cl", "9b", 0.0927, 0.7437, 0.7755]], "relaxed_in": "r²SCAN+rVV10", "starting_structure": "a calculated one from the Alexandria database"}, "ground_state": {"method": "r²SCAN+rVV10", "program": "dft", "energy_above_hull_meV_per_atom": 33, "magnetic_order": "none"}, "notes_on_the_results": {"notes": ["By Löwdin's projections, Cl1's p orbital along the axis of Vzz holds 1.83 electrons, and the two across it 1.88 each on average; Cl2's p orbital along the axis of Vzz holds 1.82 electrons, and the two across it 1.87 each on average. These counts move charge from anions to cations, so they compare only between sites with like neighbours, and to about 0.03 electron. In our tests an imbalance of under 0.2 electron followed the gradient poorly.", "Where the asymmetry is near 1, Vzz's sign and axis say little."]}, "run_times": {"this_property": ["r²SCAN+rVV10 single point with electric field gradients (10 atoms, 5×5×5 k-mesh): 27 s on 4 vCPUs (Intel Xeon).", "r²SCAN+rVV10 single point (10 atoms, 5×5×5 k-mesh): 40 s on 4 vCPUs (Intel Xeon).", "Together these used 4.5 vCPU-minutes."]}}